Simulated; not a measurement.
{"formula": "C9H9Br3", "space_group": "P-1", "property": "refractive index and optical absorption", "method": {"name": "r²SCAN+rVV10 by independent particles, moved to HSE06's gap, without excitons, local fields, phonons or spin–orbit coupling", "program": "dft", "known_error": "In our tests on three crystals of molecules or rare-gas atoms the refractive index was 6 to 9% too high, partly because their relaxed cells are denser than the measured ones."}, "notes": ["Local fields, which are strong in a molecule or a molecular ion, would lower the index most along its bonds, and can halve the birefringence.", "The onsets rest on HSE06's gap, which is too narrow in such crystals, and leave out excitons, which lower a real edge and so take back much of that error, or reverse it. In our two tests, that gap lay 0.3 and 0.4 eV above the measured edge of absorption.", "Coordinates of k are in the reciprocal axes of the conventional cell.", "The remaining notes are on the crystal's structure and ground state.", "In a crystal of molecules, the gap in r²SCAN+rVV10 was typically 35 to 45% narrower than by G₀W₀ in our tests."], "structure": {"cell": {"a": 7.471, "b": 8.992, "c": 9.052, "alpha": 120.19, "beta": 107.86, "gamma": 93.05}, "sites": [["C", "2i", 0.2177, 0.2109, 0.1246], ["C", "2i", 0.2343, 0.3308, 0.3199], ["C", "2i", 0.2413, 0.2733, 0.4384], ["C", "2i", 0.2437, 0.5121, 0.3957], ["C", "2i", 0.2529, 0.3821, 0.6205], ["C", "2i", 0.2605, 0.6327, 0.5768], ["C", "2i", 0.2549, 0.3073, 0.7357], ["C", "2i", 0.2631, 0.5604, 0.683], ["C", "2i", 0.2763, 0.8268, 0.6569], ["H", "2i", 0.0946, 0.2205, 0.0296], ["H", "2i", 0.1555, 0.8651, 0.6995], ["H", "2i", 0.1214, 0.2039, 0.6707], ["H", "2i", 0.1984, 0.073, 0.0833], ["H", "2i", 0.2683, 0.4088, 0.8743], ["H", "2i", 0.2777, 0.8622, 0.5589], ["H", "2i", 0.3471, 0.2502, 0.1075], ["H", "2i", 0.4095, 0.9061, 0.7813], ["H", "2i", 0.3757, 0.245, 0.7469], ["Br", "2i", 0.2313, 0.5935, 0.2353], ["Br", "2i", 0.2359, 0.0298, 0.3524], ["Br", "2i", 0.2833, 0.7223, 0.9309]], "relaxed_in": "r²SCAN+rVV10", "starting_structure": "a measured one from the Crystallography Open Database"}, "values": {"refractive_index_at_long_wavelengths": 1.85, "electronic_permittivity": 3.42, "refractive_index_at_589_nm": 1.9, "refractive_index_at_589_nm_by_polarisation": {"nearly perpendicular to the bc plane": 1.62, "at 21° from b": 2.02, "at 51° from c": 2.02}, "birefringence_at_long_wavelengths": 0.359, "birefringence_at_589_nm": 0.401, "abbe_number": 25, "onset_of_direct_absorption_at_1_per_μm_eV": 4.82, "onset_above_band_gap_eV": 0.57, "onset_of_direct_absorption_at_10_per_μm_eV": 5.03, "direct_absorption_at_589_nm_per_μm": 0, "efficiency_of_an_ideal_solar_cell_0.5_μm_thick_by_direct_absorption_percent": 0.0}, "ground_state": {"method": "r²SCAN+rVV10", "program": "dft", "energy_above_hull_meV_per_atom": 117, "magnetic_order": "none"}, "notes_on_the_results": {"notes": ["Every transition is moved up by 0.85 eV, which makes the least direct gap 4.37 eV, as in HSE06. The band gap in HSE06 is 4.26 eV, and without phonons nothing is absorbed between the two.", "The transition across r²SCAN+rVV10's least direct gap, at a point near k = (−0.27, 0.01, 0.03), is weak: its Kane energy 2|p|²/m is 0.01 eV, as a mean over polarisations. The first transition at that point whose mean Kane energy is 1 eV or more lies 0.86 eV higher.", "Direct absorption that is under 1 per μm, but can still matter in a thick piece, begins at the least direct gap of 4.37 eV.", "Some polarisation reaches 1 per μm at 4.74 eV, and at 5.04 eV all of them do, a spread of 0.30 eV. The first polarisation lies at 11° from c and the last nearly perpendicular to the bc plane, 84° apart.", "Up to 11 eV, the mean ε₂, smoothed by 0.1 eV, has peaks of 7.4 at 5.4 eV, 1.1 at 6.7 eV, 2.8 at 8.4 eV and 3.7 at 9.9 eV."]}, "run_times": {"this_property": ["HSE06 single point with band energies (42 atoms, 12 k-points, bands at 9 k-points): 27 s on 16 vCPUs (AMD EPYC).", "r²SCAN+rVV10 single point with independent-particle optics (42 atoms, 36 k-points, 177 bands, k·p interpolation between the k-points): 37 s on 16 vCPUs (AMD EPYC).", "r²SCAN+rVV10 single point with independent-particle optics (42 atoms, 36 k-points, 1 k-point for the optics, 67 empty bands): 25 s on 16 vCPUs (AMD EPYC).", "Together these used 24 vCPU-minutes."]}}